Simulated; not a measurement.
{"formula": "BaMg10Al2", "space_group": "Fmmm", "property": "plasma frequency and Fermi velocity", "method": {"name": "r²SCAN", "program": "The DFT code and BoltzTraP2 26.3.1", "known_error": "In our tests on 28 metals, its plasma frequencies missed the measured ones by 13% in the median and were mostly too high, most of all in the magnets Fe and FeSn, at 1.7 and 2.6 times the measured."}, "notes": ["BoltzTraP2 interpolated the bands from 6141 irreducible k-points. The sums over the Fermi surface are at 300 K, without spin–orbit coupling. The plasma frequency is Drude's, unscreened. All electrons are taken to have one mean free path λ, which isn't calculated. Correlations that make electrons heavier are left out."], "values": {"plasma_frequency_eV": 4.38, "rms_fermi_velocity_1e5_m_per_s": 6.91, "resistivity_times_mean_free_path_1e-16_ohm_m2": 19.1, "lowest_plasma_frequency_eV": 3.59, "highest_plasma_frequency_eV": 5.29, "resistivity_times_mean_free_path_along_best_axis_1e-16_ohm_m2": 14.6, "resistivity_times_mean_free_path_along_worst_axis_1e-16_ohm_m2": 25.8}, "structure": {"cell": {"a": 5.849, "b": 14.572, "c": 14.575}, "sites": [["Ba", "4a", 0, 0, 0], ["Mg", "8d", 0.25, 0, 0.25], ["Mg", "16m", 0, 0.1141, 0.3928], ["Mg", "16m", 0, 0.1809, 0.1736], ["Al", "8e", 0.25, 0.25, 0]], "relaxed_in": "r²SCAN", "starting_structure": "a calculated one from the Alexandria database"}, "ground_state": {"method": "r²SCAN", "program": "dft", "energy_above_hull_meV_per_atom": 13, "magnetic_order": "none"}, "notes_on_the_results": {"notes": ["The plasma frequency is 5.29 eV along a, 4.07 along c and 3.59 along b, with a root mean square of 4.38. On their own k-mesh, these sums have 0.37 states per eV and atom at the Fermi level.", "The resistivity times λ is 14.6 × 10⁻¹⁶ Ω m² along a, 20.0 along c and 25.8 along b, with a harmonic mean of 19.1."]}, "run_times": {"this_property": ["r²SCAN single point with band energies, 13 runs (13 atoms, 160 k-points): from 11 s (bands at 57 k-points) to 66 s (bands at 2,178 k-points) on 16 vCPUs (AMD EPYC), summing to 6.8 min.", "BoltzTraP2, band interpolation and Boltzmann transport, 5 runs (13 atoms, 6 bands): from 5 s (57 irreducible k-points) to 31 s (2,178 irreducible k-points) on 4 vCPUs (AMD EPYC), summing to 60 s.", "BoltzTraP2, band interpolation and Boltzmann transport (13 atoms, 6 bands, 6,141 irreducible k-points): 1.8 min on 32 vCPUs (Intel Xeon).", "Together these used 2.9 vCPU-hours."]}}